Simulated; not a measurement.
{"formula": "Ce2O3", "space_group": "P-3m1", "property": "relaxed structure and ground state", "method": {"name": "revPBE", "program": "dft", "in_general": "The crystal is relaxed with density functional theory in a plane-wave PAW code, using revPBE, a GGA functional, with spin. DFT starts from a learned potential's guess (PET-MAD or PET-OMat) where that lies near the starting structure, and from the starting structure too where the guess goes far. A few collinear magnetic orders are tried wherever a moment survives, and the relaxation keeps the starting symmetry unless such an order lowers it. All this is at 0 K, for perfectly ordered crystals, without zero-point energy, spin–orbit coupling, a Hubbard U or long-range dispersion forces.", "caveats": ["The ground state's runs didn't search the filling of the open d or f shell, so a state of lower energy, perhaps with a gap, may have been missed.", "A structure of 1926 has it in P321. This is the accepted one, in P-3m1."]}, "notes": ["Ce's 4f electrons are in the valence. Functionals often place such levels poorly, and we haven't tested revPBE on them."], "structure": {"cell": {"a": 3.857, "c": 6.14}, "sites": [["Ce", "2d", "1/3", "2/3", 0.2464], ["O", "1a", 0, 0, 0], ["O", "2d", "1/3", "2/3", 0.6439]], "relaxed_in": "revPBE", "starting_structure": "a calculated one from the Materials Project", "before_relaxation": {"space_group": "P-3m1", "cell": {"a": 3.871, "c": 5.896}, "sites": [["Ce", "2d", "1/3", "2/3", 0.2387], ["O", "1a", 0, 0, 0], ["O", "2d", "1/3", "2/3", 0.6489]]}}, "values": {"volume_Å3_per_atom": 15.82, "density_g_per_cm3": 6.89, "formation_energy_eV_per_atom": -3.138, "band_gap_eV": 0.0, "magnetic_order": "ferromagnetic", "net_spin_moment_μB_per_formula_unit": 2.0, "largest_atomic_spin_moment_μB": 0.83}, "notes_on_the_results": {"notes": ["Relaxed Ce₂O₃: space group P-3m1, 5 atoms in the primitive cell, 15.82 Å³ per atom, 6.89 g/cm³", "Neighbours: Ce has 7 O (3 at 2.33, 1 at 2.44 and 3 at 2.69 Å). O1 has 6 Ce at 2.69 Å. O2 has 4 Ce (3 at 2.33 and 1 at 2.44 Å). The shortest Ce–Ce distance is 3.76 Å.", "Formation energy: −3.138 eV per atom, from fcc Ce (space group Fm-3m) and O₂ molecules.", "Magnetism: ferromagnetic, with a net moment of 2.00 μB per formula unit (μ₀M = 0.295 T). The pairs that O bridges at over 140° are Ce–O–Ce at 5.38 Å (180°). The moments within atomic spheres, whose radii are about 0.4 of each atom's shortest bond and so grow with it, are Ce 0.83, O1 −0.04 μB.", "This is the lowest state found from 13 collinear starts. On the structure relaxed from parallel spins, rougher runs with fewer k-points give the states these energies in meV per Ce, by the share of Ce–Ce pairs that are opposed: parallel, 0; none at 3.76 Å, all at 3.83 Å and none at 5.38 Å, +28; all at 3.76 Å, all at 3.83 Å and all at 5.38 Å, +45; 2/3 at 3.76 Å, 2/3 at 3.83 Å and none at 5.38 Å, +48. With each relaxed and with the full k-points, the best other state lies 24 meV per Ce higher. The list leaves out further states, from +49 up.", "Band gap (revPBE): none, so it is a metal. The density of states at the Fermi level, averaged over about 0.1 eV, is 2.15 per eV per atom. Its spin polarisation is 100%, in favour of the majority spin. It is a half-metal: the minority spin has a gap of 3.77 eV, with the Fermi level 3.40 eV above the gap's lower edge."]}, "run_times": {"this_calculation": ["revPBE single point, 17 runs: from 1 s (5 atoms, 288 k-points, light settings) to 99 s (10 atoms, 144 k-points, spin-polarised, light settings) on 4 vCPUs, summing to 5.1 min.", "revPBE relaxation (5 atoms, 600 k-points, spin-polarised, 6 steps): 30 s on 4 vCPUs (AMD EPYC).", "revPBE relaxation (10 atoms, 300 k-points, spin-polarised, 6 steps): 15 s on 16 vCPUs (AMD EPYC).", "revPBE single point with band energies (5 atoms, 1,352 k-points, bands at 349 k-points, spin-polarised): 8 s on 16 vCPUs (AMD EPYC).", "revPBE single point with band energies, 2 runs (5 atoms, 1,352 k-points, spin-polarised): 14 s (bands at 42 k-points) and 33 s (bands at 77 k-points) on 4 vCPUs.", "Together these used 32 vCPU-minutes."]}}